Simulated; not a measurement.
{"formula": "Mn4As3", "space_group": "C2/m", "property": "electric field gradients and quadrupole couplings", "method": {"name": "r²SCAN", "program": "dft", "known_error": "In our tests on 74 crystals, none a known magnet or with a U, 83 quadrupole couplings lay typically 10% from the measured ones, but small ones can be far off, and in four salts with nearly degenerate d orbitals Fe's Mössbauer splittings were mostly 1.6 to 3 times too large."}, "notes": ["The gradients are for atoms at rest. Vzz is the tensor's principal value of largest size. A coupling is the size of eQVzz/h, for the isotope's tabulated quadrupole moment Q (Stone, IAEA, INDC(NDS)-0833, 2021). A site's number counts its element's sites in the structure's order.", "The remaining notes are on the crystal's structure and ground state.", "A non-collinear magnetic order, of which none was calculated, may be lower.", "r²SCAN can give a metal moments that are too large, or that the real one lacks, and can choose the wrong order.", "r²SCAN's large moments on Mn made several metals' volumes over 5% too large in our tests."], "caution": "Some of these results are doubtful; see the notes after them.", "values": {"sites": {"Mn1": {"Vzz_1e21_V_per_m2": -1.54, "asymmetry": 0.8, "isotope": "55Mn", "quadrupole_coupling_size_MHz": 12.3, "highest_NQR_line_MHz": 3.35}, "Mn2": {"Vzz_1e21_V_per_m2": 3.58, "asymmetry": 0.76, "isotope": "55Mn", "quadrupole_coupling_size_MHz": 28.6, "highest_NQR_line_MHz": 7.86}, "Mn3": {"Vzz_1e21_V_per_m2": -2.12, "asymmetry": 0.35, "isotope": "55Mn", "quadrupole_coupling_size_MHz": 16.9, "highest_NQR_line_MHz": 4.97}, "Mn4": {"Vzz_1e21_V_per_m2": -1.32, "asymmetry": 0.69, "isotope": "55Mn", "quadrupole_coupling_size_MHz": 10.5, "highest_NQR_line_MHz": 2.92}, "Mn5": {"Vzz_1e21_V_per_m2": -1.96, "asymmetry": 0.1, "isotope": "55Mn", "quadrupole_coupling_size_MHz": 15.6, "highest_NQR_line_MHz": 4.68}, "As1": {"Vzz_1e21_V_per_m2": 6.94, "asymmetry": 0.43, "isotope": "75As", "quadrupole_coupling_size_MHz": 52.2, "highest_NQR_line_MHz": 26.9}, "As2": {"Vzz_1e21_V_per_m2": 5.53, "asymmetry": 0.51, "isotope": "75As", "quadrupole_coupling_size_MHz": 41.6, "highest_NQR_line_MHz": 21.7}, "As3": {"Vzz_1e21_V_per_m2": -8.92, "asymmetry": 0.12, "Vzz_axis": "towards a neighbouring Mn", "isotope": "75As", "quadrupole_coupling_size_MHz": 67.0, "highest_NQR_line_MHz": 33.6}}}, "structure": {"cell": {"a": 13.607, "b": 3.723, "c": 9.645, "beta": 101.32}, "sites": [["Mn", "2a", 0, 0, 0], ["Mn", "2c", 0, 0, 0.5], ["Mn", "4i", 0.2218, 0, 0.1562], ["Mn", "4i", 0.3418, 0, 0.5523], ["Mn", "4i", 0.436, 0, 0.2724], ["As", "4i", 0.0677, 0, 0.2762], ["As", "4i", 0.1814, 0, 0.6511], ["As", "4i", 0.3648, 0, 0.0135]], "relaxed_in": "r²SCAN", "starting_structure": "a calculated one from the Materials Project"}, "ground_state": {"method": "r²SCAN", "program": "dft", "energy_above_hull_meV_per_atom": 23, "magnetic_order": "ferrimagnetic", "kind_of_order_is_decided_in_this_method": false}, "notes_on_the_results": {"notes": ["By Löwdin's projections, As1's p orbital along the axis of Vzz holds 1.35 electrons, and the two across it 1.44 each on average; As2's p orbital along the axis of Vzz holds 1.38 electrons, and the two across it 1.44 each on average; As3's p orbital along the axis of Vzz holds 1.47 electrons, and the two across it 1.35 each on average. These counts move charge from anions to cations, so they compare only between sites with like neighbours, and to about 0.03 electron. In our tests an imbalance of under 0.2 electron followed the gradient poorly.", "At Mn1, Mn2, Mn3, Mn4 and Mn5, a coarser mesh of k-points may change the gradient by up to a quarter, or by 0.04 × 10²¹ V/m² where it is small.", "The gradients are those of the magnetic state, whose order, uneven filling of the orbitals or slight distortion can give a site a gradient or an asymmetry that the structure's symmetry forbids. Where it makes a site's atoms differ, the largest is given. Vzz runs from −5.82 to +6.94 at As1, from −3.54 to +5.53 at As2, from −8.92 to −7.73 at As3, from −2.12 to −1.99 at Mn3, from −1.32 to +0.74 at Mn4 and from −1.96 to −0.87 at Mn5. An NQR line leaves out the hyperfine field of that order, which would split it.", "Where the asymmetry is near 1, Vzz's sign and axis say little.", "The remaining notes are on the crystal's structure and ground state.", "Learned potentials relaxed some other structures of this formula and put them higher, and DFT didn't calculate them, so one may still be lower.", "The magnetic order is undecided, since the lowest states are too close to rank with confidence.", "In its magnetic order, a distortion shifts atoms by up to 0.03 Å, which is averaged out in the structure that is given."]}, "run_times": {"this_property": ["r²SCAN single point with electric field gradients, 2 runs (14 atoms, spin-polarised): 88 s (400 k-points) and 5.0 min (960 k-points) on 16 vCPUs (AMD EPYC).", "r²SCAN single point (14 atoms, 400 k-points, spin-polarised): 2.3 min on 16 vCPUs (AMD EPYC).", "Together these used 2.3 vCPU-hours."]}}